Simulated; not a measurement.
{"property": "capture of carriers at a defect's level", "host": "wurtzite ZnO", "formula": "ZnO", "space_group": "P6_3mc", "defect": "N on a site of O next to an interstitial Li", "symbol": "N_O–Li_i", "level": "(+1/0)", "method": "Every value is calculated by DFT, and not measured, in our plane-wave PAW DFT code. Each is under its method's name: the screened hybrid HSE06; DD-r²SCAN, which is r²SCAN with a share of 1/ε∞ = 0.229 of unscreened exact exchange; the middle-range hybrid HISS; or plain r²SCAN, whose gap is too narrow. The cell has 140 sites, on r²SCAN's lattice, with one mean-value k-point and smooth cutoffs centred on 510 eV (HSE06 and HISS) and 540 eV (DD-r²SCAN and r²SCAN). Each charge's start came from a search of many sites, shapes and spins in r²SCAN and HSE06, on an earlier build. HSE06 relaxed those starts. To find two states that a downhill path joins, one charge's structure is then given the other charge and relaxed. Each method relaxed both states at those spins, and followed each along the line through the minima, with closed shells kept unpolarised. Lower electronic states were searched for at both minima's structures, and not at the other points. The points take a looser SCF tolerance than the default, which moved a test's energy by under 0.2 meV. Where the carrier leaves its orbital on the defect, the difference of the two curves is extended as a straight line. Levels have Kumagai and Oba's correction (Phys. Rev. B 89, 195205), and count from that method's own band edges. The ions beyond the cell are added, as a second vibration that a point charge displaces, to the relaxation energies, Huang–Rhys factors, light, barriers and cross-sections. Cross-sections follow Alkauskas, Yan and Van de Walle (Phys. Rev. B 90, 075202), on each method's anharmonic curves. All take HSE06's electron–phonon coupling with the bands within 26 meV of the edge, uncorrected for the cell's charge, and a point charge's Sommerfeld factor at HSE06's harmonic mean mass. That analysis is by our own code. There is no spin–orbit coupling, dispersion term, vibrational entropy or narrowing of the gap by vibrations.", "lab_check": {"result": "This kind missed most of the marks that were set before it was compared with measurements. Only its levels passed. The figures are HSE06's, mostly for Si, Ge and GaN, and no gate oxide or silicon nitride was checked.", "levels": "Passed in HSE06 and DD-r²SCAN, and missed in the other two. 55 of 57 were found, and missed by 0.13 eV on average (10% of the gap), and by up to 0.67. DD-r²SCAN's missed by 0.13, HISS's by 0.18 and r²SCAN's by 0.28. Differences within a host missed by 0.14 eV, which is 90% of their mean size, though those over 0.2 eV had the right sign in 93% of pairs. The only three in oxides (Ga₂O₃ and ZnO) were all about 0.4 eV too shallow (34 to 71% of their depth). HSE06's gaps of GaN and AlN are 8% too narrow, and the other hybrids' 5 to 16% too wide. Oxides' gaps may be further off.", "relaxation_energies": "Missed. 20 were too large by 0.17 eV on average (53% of the measured mean), as an offset and not a factor, and the other hybrids' were larger still. In GaN about 0.07 eV of that comes from how the measured ones are defined. Changes within a host were good to 28%, and those over 0.1 eV had the right sign in 96% of pairs. Ten phonon energies were 37% too low, largely as they leave out the ions beyond the cell.", "light": "Missed. All 16 energies were too low, by 0.45 eV on average (17%; DD-r²SCAN's missed by 12% and HISS's by 11%) and by up to 1.3 in ZnO, though changes over 0.2 eV within a host all had the right sign. Ten widths in GaN were within 11% on average, but their order was unreliable.", "cross_sections": "Missed badly. 30 of 44 got a value. The 16 that release under three times their relaxation energy were off by a median factor of 10, and by up to 10⁵. The other 14 were off by a median factor of about 6,000, and by up to 10¹⁰ or more, nearly all too low, as were all 7 at attractive centres.", "barriers": "Missed. The cross-sections' own had a value for only 11, which missed by 0.02 eV on average, or as much as their size. Of the 16 classical barriers on the curves, 8 were under 0.1 eV, and the rest were 0.12 to 2.3 eV. So a high barrier or a small cross-section here doesn't show that the real capture is slow."}, "known_error": "A random sample, of 69 levels of 25 defects, was repeated in HSE06 in a cell about twice as large, at one k-point. In gaps over 2 eV the levels moved by 0.3% of the gap on average, the relaxation energies by 1.5% of their mean and the barriers by 5% of theirs. In narrower gaps those were 1.3%, 7% and 27%, the last mostly in a few cases. Cross-sections typically moved under twofold, but at worst by over 10⁵ (in Ge). By the later, fuller set of those repeats, about one in nine distances between the minima, and one in seven Huang–Rhys factors, moved by 10% or more. Searching 26 crossings in all coordinates changed their barriers by about 20% of their mean, and lowered 5 by over 0.1 eV. In a small cell, VASP's HSE06 repeated 172 sums of the two relaxation energies to 0.3% of their mean in the wider gaps, and to 0.5% in the narrower. In one more it ended in another electronic state, and was 55% higher. A barrier that rests on an extended curve is rough. Searching 61 defects again, with three times the random moves, found a lower state at 7 of their 183 stable charges (4%).", "definitions": "Q is the mass-weighted distance along the straight line from the higher charge's minimum (x = 0) to the lower's (x = 1). A charge's relaxation energy is its energy at the other's structure above its own minimum. Its phonon energy is from the cell's curvature along Q about that minimum, and its Huang–Rhys factor counts the phonons in its relaxation. A barrier on the curves is the least classical energy at which the two states meet, with the carrier at its band's edge. Tunnelling or a crossing off the line can make a real activation energy far lower, and a repulsive centre's field adds to it. Marcus's is (released − λ)²/4λ, for the mean relaxation energy λ, where the two are within twofold. A capture is inverted if it releases more than the final charge's relaxation energy. Light's energies are vertical ones, between the level and that band's edge. They're given where they lie in the gap and both charges keep the carrier on the defect, and don't show that it glows. A width is at half height, for a Gaussian. It takes one vibration along the line for all those in the cell, and so is narrower than they would give wherever soft and stiff ones both take part. A cross-section is for direct capture by many phonons alone, into one final structure, and is the coefficient over √(3kT/m), with the density-of-states mass. It leaves out capture through excited or hydrogen-like states, other vibrations, Auger capture and light, so a real one can be far larger. The carrier is taken to be in its band, though many oxides trap holes by themselves. A host's atom between the sites, with an empty site beside it, has sometimes just swung aside by about 1 Å, with its bonds whole. A small v is a vacancy.", "notes_with_values_in_HSE06_unless_they_name_another_method": ["Some of these results are doubtful; see the notes after them."], "band_gap_eV": {"HSE06": 2.54, "DD-r²SCAN": 3.35, "HISS": 3.46, "r²SCAN": 1.26}, "level_above_valence_band_eV": {"HSE06": 0.74, "DD-r²SCAN": 1.27, "HISS": 1.31, "r²SCAN": 0.05}, "distance_between_the_minima_u½Å": {"HSE06": 2.58, "DD-r²SCAN": 2.87, "HISS": 3.08, "r²SCAN": 1.97}, "longest_move_of_an_atom_Å": {"HSE06": 0.22, "DD-r²SCAN": 0.26, "HISS": 0.29, "r²SCAN": 0.13}, "part_of_each_relaxation_energy_from_ions_beyond_the_cell_eV": 0.21, "states": [{"charge": 1, "net_spin_μB": 1, "structure_in_HSE06": "One Li lies between the sites, with 2 O at 1.90 Å, 1 N at 1.99 Å and 6 Zn at 2.40 to 2.49 Å. One N lies on a 4-fold site of O, with 4 Zn at 1.98 to 2.23 Å and 1 Li at 1.99 Å. Those two atoms are 1.99 Å apart.", "relaxation_is_a_rough_one_from_an_extended_curve_in": "r²SCAN", "relaxation_energy_eV": {"HSE06": 0.7, "DD-r²SCAN": 0.8, "HISS": 0.91, "r²SCAN": 0.43}, "phonon_energy_meV": {"HSE06": 24, "DD-r²SCAN": 23, "HISS": 23, "r²SCAN": 22}, "Huang_Rhys_factor": {"HSE06": 23.0, "DD-r²SCAN": 28.0, "HISS": 33.0, "r²SCAN": 13.0}}, {"charge": 0, "net_spin_μB": 0, "structure_in_HSE06": "One Li lies between the sites, with 2 O at 1.90 Å, 1 N at 1.92 Å and 6 Zn at 2.39 to 2.42 Å. One N lies on a 4-fold site of O, with 1 Li at 1.92 Å and 4 Zn at 1.94 to 1.96 Å. Those two atoms are 1.92 Å apart.", "relaxation_energy_eV": {"HSE06": 0.91, "DD-r²SCAN": 1.06, "HISS": 1.22, "r²SCAN": 0.53}, "phonon_energy_meV": {"HSE06": 33, "DD-r²SCAN": 34, "HISS": 35, "r²SCAN": 27}, "Huang_Rhys_factor": {"HSE06": 25.0, "DD-r²SCAN": 28.0, "HISS": 32.0, "r²SCAN": 15.0}}], "electron_capture": {"reaction": "N_O–Li_i(+1) + e⁻ → N_O–Li_i(0)", "centre": "attractive", "energy_released_eV": {"HSE06": 1.8, "DD-r²SCAN": 2.08, "HISS": 2.15, "r²SCAN": 1.21}, "Marcus's_barrier_eV": {"HSE06": 0.31, "DD-r²SCAN": 0.35, "HISS": 0.28, "r²SCAN": 0.27}, "emitted_light_eV": {"HSE06": 0.89, "DD-r²SCAN": 1.01, "HISS": 0.94, "r²SCAN": 0.68}, "its_width_at_0_K_eV": {"HSE06": 0.45, "DD-r²SCAN": 0.47, "HISS": 0.49, "r²SCAN": 0.37}, "absorbed_light_that_frees_the_carrier_eV": {"HSE06": 2.5, "DD-r²SCAN": 2.87, "HISS": 3.07}, "doubts_on_the_cross_section": "An attractive centre often captures much faster through its hydrogen-like states.", "direct_multiphonon_cross_section_at_300_K_cm²": {"HSE06": 4.8e-17, "DD-r²SCAN": 2.5e-17, "HISS": 9.6e-17, "r²SCAN": 6.7e-17}, "its_range_among_the_hybrids_in_decades": 0.6, "in_HSE06": {"coupling_eV_per_u½Å": 0.0093, "coupling_taken_at": "N_O–Li_i(0)", "Sommerfeld_factor_at_300_K": 8.9, "coefficient_at_300_K_cm³_per_s": 1.1e-09, "cross_section_cm²": {"150 K": 1.3e-17, "450 K": 1.2e-16}, "its_activation_energy_near_300_K_eV": 0.06}}, "hole_capture": {"reaction": "N_O–Li_i(0) + h⁺ → N_O–Li_i(+1)", "centre": "neutral", "energy_released_eV": {"HSE06": 0.74, "DD-r²SCAN": 1.27, "HISS": 1.31, "r²SCAN": 0.05}, "barrier_rests_on_an_extended_curve_in": "HSE06, DD-r²SCAN, HISS and r²SCAN", "barrier_on_the_curves_eV": {"HSE06": 0.0, "HISS": 0.06, "r²SCAN": 0.09}, "Marcus's_barrier_eV": {"HSE06": 0.0, "DD-r²SCAN": 0.03, "HISS": 0.01, "r²SCAN": 0.1}, "emitted_light_eV": {"DD-r²SCAN": 0.47, "HISS": 0.39}, "its_width_at_0_K_eV": {"DD-r²SCAN": 0.38}, "absorbed_light_that_frees_the_carrier_eV": {"HSE06": 1.65, "DD-r²SCAN": 2.34, "HISS": 2.52, "r²SCAN": 0.58}, "direct_multiphonon_cross_section_at_300_K_cm²": {"HSE06": 3.1e-15, "DD-r²SCAN": 2.7e-16, "HISS": 8e-16, "r²SCAN": 4.1e-17}, "its_range_among_the_hybrids_in_decades": 1.1, "in_HSE06": {"coupling_eV_per_u½Å": 0.011, "coupling_taken_at": "N_O–Li_i(+1)", "Sommerfeld_factor_at_300_K": 1.0, "coefficient_at_300_K_cm³_per_s": 2.7e-08, "cross_section_cm²": {"150 K": 4.7e-15, "450 K": 2.2e-15}, "its_activation_energy_near_300_K_eV": -0.02}}, "agreement_between_methods": {"the_level_lies": {"in the gap's lower half": "HSE06, DD-r²SCAN, HISS and r²SCAN"}, "the_lower_barrier_on_the_curves_is": {"the hole's": "HSE06, DD-r²SCAN, HISS and r²SCAN"}, "the_electron's_capture_is": {"inverted": "HSE06, DD-r²SCAN, HISS and r²SCAN"}, "the_hole's_capture_is": {"inverted": "HSE06, DD-r²SCAN and HISS", "not inverted": "r²SCAN"}, "range_of_λ_among_the_hybrids_as_percent_of_its_mean": 28}, "atoms_in_HSE06": {"orbital_that_takes_the_carrier": "By Löwdin's projections at x = 0.5 and one k-point, which can make like atoms differ, it has 60% on N1 (mostly p) and 7% on Zn4 (mostly d), and 3% on the half of the atoms that is furthest from the defect.", "bonds_and_near_distances_that_change_most_Å_from_+1_to_0": ["Zn4–N1 2.228 → 1.956", "Zn4–O5 1.944 → 2.038", "Zn4–O4 1.947 → 2.038", "Zn4–Li1 2.488 → 2.406", "Zn3–O2 2.048 → 2.124", "Li1–N1 1.992 → 1.918"], "columns": "atom | place at x = 0, in Å from the defect's middle | move to x = 1, in Å | moments at x = 0 and 1, in μB | Bader charges likewise", "nearest_atoms": ["Li1 | 0.00 0.92 -0.38 | -0.01 -0.03 0.06 | 0.01 0.00 | 0.87 0.86", "N1 | 0.00 -0.92 0.38 | -0.01 0.00 -0.06 | 0.63 0.00 | -1.28 -1.63", "O1 | 1.55 1.79 0.30 | 0.00 0.01 0.01 | 0.00 0.00 | -1.35 -1.35", "O2 | -1.55 1.79 0.29 | 0.00 0.01 0.01 | 0.00 0.00 | -1.35 -1.35", "Zn1 | 0.00 -2.82 0.94 | 0.00 0.06 -0.01 | 0.03 0.00 | 1.27 1.24", "Zn2 | 1.72 -0.13 1.01 | -0.07 -0.06 0.03 | 0.04 0.00 | 1.25 1.21", "Zn3 | -1.73 -0.13 0.99 | 0.08 -0.06 0.05 | 0.04 0.00 | 1.25 1.21", "Zn4 | -0.02 -1.09 -1.84 | 0.01 -0.04 0.21 | 0.08 0.00 | 1.27 1.21", "Zn5 | 1.73 1.88 -1.73 | -0.02 -0.04 0.01 | 0.00 0.00 | 1.28 1.28", "Zn6 | -1.74 1.88 -1.74 | 0.01 -0.04 0.01 | 0.00 0.00 | 1.28 1.28", "Zn7 | 0.00 2.86 1.06 | 0.00 0.00 -0.01 | 0.00 0.00 | 1.29 1.28", "O3 | 0.00 2.70 -2.22 | 0.00 0.01 -0.01 | 0.00 0.00 | -1.31 -1.31", "O4 | 1.59 -0.04 -2.21 | 0.02 0.00 -0.06 | 0.03 0.00 | -1.30 -1.31", "O5 | -1.61 -0.04 -2.22 | 0.00 0.00 -0.04 | 0.02 0.00 | -1.30 -1.31", "O6 | -1.63 -0.07 2.94 | -0.02 0.01 0.07 | 0.03 0.00 | -1.29 -1.31"]}, "curves_in_HSE06": {"columns": "x | Q in u½Å | the cell's energy in eV above its own minimum, of N_O–Li_i(+1) | of N_O–Li_i(0). Brackets mark a point that the curve leaves out, as one charge's electrons are changing their state there or before it, and a dash one that wasn't obtained.", "points": ["-2.50 | -6.46 | 2.597 | (5.645)", "-1.81 | -4.67 | 1.390 | (4.132)", "-1.16 | -3.00 | 0.589 | 2.733", "-0.54 | -1.40 | 0.133 | 1.534", "0.00 | 0.00 | 0.000 | 0.703", "0.25 | 0.65 | 0.029 | 0.412", "0.50 | 1.29 | 0.119 | 0.192", "0.75 | 1.94 | 0.272 | 0.050", "1.00 | 2.58 | 0.487 | 0.000", "1.42 | 3.67 | (0.949) | 0.166", "1.79 | 4.62 | – | 0.635", "2.13 | 5.51 | – | 1.442", "2.46 | 6.35 | – | 2.652"]}, "host_crystal": {"primitive_cell_Å": ["3.2354 0.0000 0.0000", "-1.6177 2.8020 0.0000", "0.0000 0.0000 5.2115"], "supercell_matrix": [[2, 4, -1], [1, -3, -1], [-4, -3, -1]], "nearest_image_Å": 12.4, "means_over_directions_in_r²SCAN": {"optical_permittivity": 4.36, "static_permittivity": 9.08, "mean_longitudinal_optical_phonon_meV": 70}, "masses_of_one_band_and_valley_in_HSE06": {"electron": {"density_of_states": 0.25, "harmonic_mean": 0.25}, "hole": {"density_of_states": 1.7, "harmonic_mean": 0.7}}}, "notes_on_the_results": {"notes_with_values_in_HSE06_unless_they_name_another_method": ["This N_O–Li_i(+1) lies 0.07 eV above the lowest that was found at that charge, and so is metastable. The level between the two charges' lowest states is at 0.81 eV from the valence band's edge."]}, "run_times": ["HSE06 relaxation and search for lower electronic states in our DFT code, 4 runs (141 atoms): 22 to 37 s each on one H100.", "HSE06 in our DFT code: both charges' relaxations, the points of both curves, and the searches for lower electronic states (141 atoms): 203 s on one H100.", "HSE06 relaxation of the perfect supercell, and band edges in the primitive cell, in our DFT code (140 atoms): 13 s on one H200.", "HSE06 electron–phonon couplings with the band edges in our DFT code (141 atoms): 121 s on one H100.", "DD-r²SCAN in our DFT code: both charges' relaxations, the points of both curves, and the searches for lower electronic states (141 atoms): 242 s on one H100.", "DD-r²SCAN relaxation of the perfect supercell, and band edges in the primitive cell, in our DFT code (140 atoms): 17 s on one H200.", "HISS in our DFT code: both charges' relaxations, the points of both curves, and the searches for lower electronic states (141 atoms): 296 s on one H100.", "HISS relaxation of the perfect supercell, and band edges in the primitive cell, in our DFT code (140 atoms): 26 s on one H200.", "r²SCAN in our DFT code: both charges' relaxations, the points of both curves, and the searches for lower electronic states (141 atoms): 837 s on 32 vCPUs (AMD EPYC 9755).", "r²SCAN relaxation of the perfect supercell, and band edges in the primitive cell, in our DFT code (140 atoms): 12 s on 32 vCPUs (AMD EPYC)."]}